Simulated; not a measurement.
{"material": "amorphous Ge₀.₉Si₀.₁O₂ on Ge", "family": "amorphous insulators on silicon, germanium and other cubic channels", "design": {"channel": "Ge", "host": "Ge", "guest": "Si", "share": 0.1, "nitrogen": 0}, "what": "one cell of amorphous Ge₀.₉Si₀.₁O₂", "formula": "Ge34O76Si4", "method": "Quenched from the melt with the learned potential PET-MAD, which also gave the vibrations, and relaxed with its cell in r²SCAN (our DFT code). The gap with vibrations is from one snapshot, so its difference from the gap at rest is noisy. A gap is at Γ. It passes over one filled level for every 20 anions, and up to as many empty ones that are spread over fewer than ten atoms. The optical permittivity is from r²SCAN in VASP.", "check_against_measurements": {"summary": "This method failed its check, against internal photoemission from one group on 12 channels and photoemission from seven groups on silicon. Between channels, a change in the insulator's conduction edge over the channel's valence edge was 0.68 eV off (root mean square), where 0.5 was allowed and predicting no change gives 0.70. A change of insulator was 0.69 eV off for electrons, against 0.64, and 0.87 for holes, against 0.92. Without silica, both were about twice as far off as predicting no change. Against internal photoemission, the conduction edges of insulators other than silica lay 0.5 eV too low on silicon, on average, and 0.5 eV too high on germanium. Barriers for holes were 0.7 eV too high on average, and Al₂O₃'s and HfO₂'s on silicon 0.9 to 2.3 eV too high. Nine of the alloy channels weren't compared, SiGe among them. The channel's gap, which the barrier for electrons subtracts, is unchecked, as are the density, the permittivity and the bonds.", "properties": {}}, "caveats": ["By our own rule, a cell is partly crystallised if its cations' strongest Bragg peak is over half a perfect crystal's. Glassy ones have 0.15 to 0.4 of it, and some lie between.", "The hybrid's gaps of these glasses can miss those of real films by about 2 eV either way. Silica's is 9.9 eV against a measured 8.9 (Afanas'ev and Stesmans, 2000)."], "quench_ps": 14.4, "partly_crystallised": false, "density_g_cm3": 3.383, "optical_permittivity_zz": 2.454, "gap_ev": {"r2scan": 4.123, "hse06": 5.352, "dielectric_dependent_pbe0": 7.83, "dielectric_dependent_pbe0_with_vibrations": 7.418}, "cations": {"Ge": {"anions_around": 4.0, "median_bond_angstrom": 1.747}, "Si": {"anions_around": 4.0, "median_bond_angstrom": 1.625}}, "largest_force_left_ev_angstrom": 0.021, "structure_from_learned_potential": {"lattice_angstrom": [[12.282, 0.0, 0.0], [0.0, 12.282, 0.0], [0.0, 0.0, 12.282]], "sites_fractional": [["Si", 0.6392, 0.2226, 0.1318], ["Ge", 0.7433, 0.2575, 0.6828], ["Ge", 0.2385, 0.0867, 0.1657], ["Ge", 0.2118, 0.8655, 0.0184], ["Ge", 0.5988, 0.0028, 0.4657], ["O", 0.3332, 0.4204, 0.532], ["O", 0.7236, 0.3261, 0.1492], ["O", 0.3593, 0.6249, 0.8792], ["Ge", 0.3237, 0.6403, 0.7419], ["O", 0.366, 0.3268, 0.1417], ["O", 0.5854, 0.5676, 0.9265], ["O", 0.9219, 0.9751, 0.5823], ["Ge", 0.733, 0.0163, 0.2354], ["O", 0.9117, 0.3695, 0.5195], ["O", 0.4529, 0.2629, 0.4163], ["O", 0.4247, 0.0836, 0.7373], ["O", 0.0702, 0.8662, 0.2536], ["O", 0.4224, 0.5184, 0.072], ["O", 0.8917, 0.2295, 0.2951], ["Ge", 0.9299, 0.1039, 0.6422], ["O", 0.8579, 0.7627, 0.5689], ["Ge", 0.806, 0.892, 0.5969], ["Ge", 0.9288, 0.8595, 0.2406], ["Ge", 0.8699, 0.4881, 0.4512], ["O", 0.6838, 0.3293, 0.3705], ["O", 0.2313, 0.9842, 0.671], ["O", 0.1056, 0.775, 0.9848], ["O", 0.7187, 0.1181, 0.1374], ["O", 0.8054, 0.1581, 0.6038], ["Ge", 0.5479, 0.3177, 0.3279], ["O", 0.8697, 0.9877, 0.2675], ["Ge", 0.4145, 0.2395, 0.0408], ["Ge", 0.7725, 0.7939, 0.8237], ["O", 0.8948, 0.8269, 0.1049], ["O", 0.8541, 0.4578, 0.3118], ["O", 0.7003, 0.6927, 0.7566], ["O", 0.2763, 0.8599, 0.378], ["Si", 0.4096, 0.7753, 0.1499], ["O", 0.6614, 0.0555, 0.3496], ["Si", 0.4025, 0.4472, 0.18], ["O", 0.7992, 0.523, 0.8766], ["Ge", 0.0276, 0.8261, 0.8774], ["O", 0.0289, 0.9642, 0.9155], ["Ge", 0.2921, 0.1105, 0.6865], ["Ge", 0.2368, 0.2833, 0.8733], ["O", 0.6895, 0.9044, 0.1562], ["O", 0.7085, 0.8014, 0.951], ["O", 0.6791, 0.3282, 0.5792], ["O", 0.2873, 0.7795, 0.1014], ["Ge", 0.0328, 0.2526, 0.2648], ["Ge", 0.1503, 0.8018, 0.3529], ["O", 0.8802, 0.7646, 0.3359], ["O", 0.3258, 0.7786, 0.7094], ["O", 0.5582, 0.2308, 0.0264], ["O", 0.3584, 0.6155, 0.4539], ["O", 0.0354, 0.1778, 0.582], ["Ge", 0.0402, 0.3072, 0.5208], ["O", 0.5745, 0.1049, 0.5592], ["O", 0.0912, 0.2995, 0.3869], ["O", 0.6297, 0.4836, 0.7181], ["O", 0.1575, 0.2572, 0.9883], ["O", 0.1287, 0.3859, 0.5986], ["O", 0.1788, 0.9773, 0.098], ["O", 0.2733, 0.9076, 0.8953], ["O", 0.1955, 0.592, 0.7003], ["O", 0.1194, 0.1537, 0.2094], ["O", 0.991, 0.4996, 0.7444], ["O", 0.9306, 0.1144, 0.7842], ["Ge", 0.7762, 0.883, 0.0451], ["Ge", 0.3837, 0.2886, 0.5367], ["Ge", 0.5298, 0.1616, 0.682], ["O", 0.0174, 0.3403, 0.1523], ["O", 0.4675, 0.2871, 0.6521], ["O", 0.2923, 0.181, 0.5606], ["O", 0.1032, 0.8182, 0.7574], ["O", 0.8369, 0.324, 0.7644], ["O", 0.5336, 0.492, 0.5022], ["Ge", 0.6768, 0.5679, 0.8201], ["Ge", 0.1273, 0.4683, 0.7146], ["Ge", 0.3113, 0.6171, 0.3201], ["Si", 0.4103, 0.5282, 0.5368], ["O", 0.907, 0.758, 0.8554], ["O", 0.0701, 0.7949, 0.4707], ["O", 0.2108, 0.1811, 0.7788], ["O", 0.4118, 0.6879, 0.2487], ["O", 0.7552, 0.5392, 0.5187], ["O", 0.42, 0.579, 0.658], ["O", 0.3735, 0.2853, 0.9118], ["O", 0.2021, 0.4095, 0.8202], ["O", 0.4876, 0.7357, 0.0502], ["O", 0.3114, 0.0642, 0.2873], ["Ge", 0.7928, 0.3338, 0.2758], ["Ge", 0.9435, 0.7297, 0.4606], ["Ge", 0.4629, 0.6149, 0.9769], ["Ge", 0.2346, 0.8741, 0.7608], ["O", 0.9677, 0.5897, 0.4629], ["O", 0.9728, 0.392, 0.941], ["O", 0.6885, 0.9055, 0.5181], ["O", 0.3037, 0.4911, 0.2562], ["O", 0.3399, 0.122, 0.0699], ["O", 0.8088, 0.9935, 0.9583], ["O", 0.51, 0.4369, 0.2583], ["Ge", 0.8979, 0.4338, 0.8298], ["Ge", 0.3782, 0.944, 0.323], ["O", 0.9443, 0.1679, 0.0082], ["O", 0.4404, 0.8928, 0.2037], ["Ge", 0.9267, 0.0617, 0.916], ["O", 0.7693, 0.9047, 0.7349], ["Ge", 0.0221, 0.2868, 0.0202], ["Ge", 0.6499, 0.4658, 0.579], ["O", 0.5517, 0.2143, 0.2305], ["O", 0.1798, 0.6685, 0.3124], ["O", 0.4722, 0.9494, 0.429], ["O", 0.6429, 0.1913, 0.7623]]}, "structure_after_r2scan": {"lattice_angstrom": [[12.143, 0.055, -0.161], [0.055, 12.788, -0.024], [-0.161, -0.024, 12.006]], "sites_fractional": [["Si", 0.6427, 0.223, 0.1295], ["Ge", 0.7418, 0.2595, 0.6814], ["Ge", 0.2407, 0.0841, 0.1715], ["Ge", 0.2175, 0.8754, 0.0171], ["Ge", 0.5961, 0.0063, 0.471], ["O", 0.3314, 0.4086, 0.5315], ["O", 0.7262, 0.3233, 0.1449], ["O", 0.3613, 0.6302, 0.8823], ["Ge", 0.3185, 0.6377, 0.7422], ["O", 0.3647, 0.3348, 0.1266], ["O", 0.5954, 0.5844, 0.9322], ["O", 0.9224, 0.9842, 0.5802], ["Ge", 0.7266, 0.0196, 0.2394], ["O", 0.9133, 0.3753, 0.5199], ["O", 0.4567, 0.2597, 0.4177], ["O", 0.4287, 0.0804, 0.7414], ["O", 0.0717, 0.8779, 0.2611], ["O", 0.4354, 0.5194, 0.0706], ["O", 0.8964, 0.2329, 0.2988], ["Ge", 0.9266, 0.111, 0.6349], ["O", 0.8634, 0.771, 0.5659], ["Ge", 0.813, 0.8963, 0.5924], ["Ge", 0.9282, 0.8691, 0.2441], ["Ge", 0.8679, 0.4892, 0.4507], ["O", 0.6868, 0.3271, 0.3709], ["O", 0.2425, 0.9781, 0.6624], ["O", 0.1097, 0.7898, 0.9834], ["O", 0.7239, 0.1235, 0.146], ["O", 0.8039, 0.1703, 0.5923], ["Ge", 0.5478, 0.3174, 0.3289], ["O", 0.8608, 0.9855, 0.2862], ["Ge", 0.4169, 0.2359, 0.0423], ["Ge", 0.7748, 0.7936, 0.8191], ["O", 0.8957, 0.8504, 0.102], ["O", 0.8525, 0.4554, 0.3087], ["O", 0.7063, 0.6912, 0.754], ["O", 0.2806, 0.8474, 0.3872], ["Si", 0.4134, 0.7746, 0.1606], ["O", 0.6399, 0.0557, 0.3447], ["Si", 0.4014, 0.4479, 0.1735], ["O", 0.804, 0.5229, 0.881], ["Ge", 0.028, 0.835, 0.872], ["O", 0.0215, 0.9689, 0.9042], ["Ge", 0.2953, 0.1032, 0.6813], ["Ge", 0.2342, 0.27, 0.8667], ["O", 0.6828, 0.9182, 0.1491], ["O", 0.7093, 0.8124, 0.9456], ["O", 0.6683, 0.3329, 0.5838], ["O", 0.2901, 0.7976, 0.1119], ["Ge", 0.0383, 0.2504, 0.2674], ["Ge", 0.1515, 0.799, 0.3525], ["O", 0.885, 0.7653, 0.3277], ["O", 0.3199, 0.7694, 0.7039], ["O", 0.5606, 0.2254, 0.0198], ["O", 0.3399, 0.5977, 0.4506], ["O", 0.0331, 0.1815, 0.5765], ["Ge", 0.0404, 0.3088, 0.5225], ["O", 0.5809, 0.1062, 0.5662], ["O", 0.0978, 0.3024, 0.3898], ["O", 0.6261, 0.4921, 0.7213], ["O", 0.1555, 0.2395, 0.9816], ["O", 0.1314, 0.3808, 0.6054], ["O", 0.1797, 0.9884, 0.0875], ["O", 0.2817, 0.9064, 0.891], ["O", 0.188, 0.5853, 0.7131], ["O", 0.1228, 0.1495, 0.219], ["O", 0.989, 0.4935, 0.7444], ["O", 0.9233, 0.1236, 0.78], ["Ge", 0.7723, 0.8988, 0.039], ["Ge", 0.3839, 0.2819, 0.538], ["Ge", 0.5318, 0.1596, 0.6903], ["O", 0.0258, 0.3324, 0.1514], ["O", 0.4641, 0.279, 0.661], ["O", 0.2971, 0.1732, 0.5539], ["O", 0.1023, 0.8274, 0.7496], ["O", 0.8345, 0.3275, 0.7645], ["O", 0.5268, 0.4893, 0.5012], ["Ge", 0.6821, 0.5734, 0.822], ["Ge", 0.1272, 0.4627, 0.7219], ["Ge", 0.302, 0.6126, 0.311], ["Si", 0.4005, 0.5171, 0.5351], ["O", 0.9113, 0.7605, 0.8543], ["O", 0.0753, 0.7828, 0.4729], ["O", 0.2071, 0.1734, 0.7672], ["O", 0.4081, 0.6825, 0.2522], ["O", 0.7514, 0.5345, 0.5192], ["O", 0.409, 0.5701, 0.6579], ["O", 0.3727, 0.264, 0.9056], ["O", 0.2029, 0.3977, 0.8264], ["O", 0.4881, 0.7356, 0.058], ["O", 0.3081, 0.0459, 0.2958], ["Ge", 0.7957, 0.3328, 0.2761], ["Ge", 0.9446, 0.7272, 0.4573], ["Ge", 0.4684, 0.6196, 0.9817], ["Ge", 0.2385, 0.8719, 0.7537], ["O", 0.9608, 0.5917, 0.4617], ["O", 0.9765, 0.3854, 0.9419], ["O", 0.6952, 0.9126, 0.5087], ["O", 0.2958, 0.495, 0.2383], ["O", 0.3495, 0.1252, 0.0888], ["O", 0.8, 0.006, 0.9527], ["O", 0.5029, 0.4335, 0.2647], ["Ge", 0.8974, 0.432, 0.8316], ["Ge", 0.3787, 0.9332, 0.336], ["O", 0.9411, 0.1667, 0.0081], ["O", 0.4545, 0.8801, 0.2254], ["Ge", 0.9211, 0.0658, 0.9113], ["O", 0.7722, 0.9019, 0.7314], ["Ge", 0.023, 0.2786, 0.0173], ["Ge", 0.6459, 0.4662, 0.5812], ["O", 0.5496, 0.2224, 0.2245], ["O", 0.1739, 0.6735, 0.2974], ["O", 0.4667, 0.9506, 0.4508], ["O", 0.6504, 0.1917, 0.7674]]}, "run_times": ["r²SCAN and HSE06 on the channel's crystal in our DFT code (8 atoms): 44 s on 16 vCPUs (Intel Xeon).", "melt, quench and vibrations of the glass with PET-MAD, 6 runs (114 atoms): 1,705 to 5,040 s each on 4 vCPUs (AMD EPYC, Intel Xeon).", "r²SCAN relaxation of the glass in our DFT code, 6 runs (114 atoms): 172 to 354 s each on 16 vCPUs (AMD EPYC, Intel Xeon).", "levels of the glass in our DFT code, once with HSE06 and twice with dielectric-dependent PBE0, 6 runs (114 atoms): 438 to 730 s each on 16 vCPUs (AMD EPYC, Intel Xeon).", "melt and quench of the insulator on the channel with PET-MAD, 10 runs (245 atoms): 631 to 1,643 s each on 16 vCPUs (AMD EPYC, Intel Xeon).", "r²SCAN relaxation of the stack in our DFT code, 10 runs (245 atoms): 333 to 1,395 s each on 16 vCPUs (AMD EPYC, Intel Xeon)."]}